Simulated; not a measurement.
{"formula": "Cr(Se2O5)(HSeO3)", "space_group": "P2_1/c", "property": "band gap", "method": {"name": "HSE06, without phonons or spin–orbit coupling", "program": "dft", "known_error": "In our tests on 44 magnetic insulators of 3d metals, HSE06 missed the measured gap, mostly an edge of absorption, by 0.7 eV on average, and was usually too wide."}, "notes": ["Excitations within a partly filled d shell can absorb light far below this gap.", "Coordinates of k are in the reciprocal axes of the conventional cell.", "The remaining notes are on the crystal's structure and ground state.", "r²SCAN+U can choose the wrong magnetic order, or give one to a crystal that really has none."], "caution": "The crystal's structure or ground state is in some doubt; see the notes after the results.", "structure": {"cell": {"a": 7.41, "b": 12.703, "c": 10.429, "beta": 133.66}, "sites": [["Cr", "4e", 0.127, 0.1785, 0.4477], ["H", "4e", 0.4214, 0.1176, 0.0772], ["Se", "4e", 0.0056, 0.6334, 0.4214], ["Se", "4e", 0.2955, 0.0088, 0.7301], ["Se", "4e", 0.3466, 0.6991, 0.9408], ["O", "4e", 0.0896, 0.7055, 0.7237], ["O", "4e", 0.1067, 0.0963, 0.2768], ["O", "4e", 0.154, 0.6034, 0.1094], ["O", "4e", 0.1585, 0.2431, 0.1283], ["O", "4e", 0.3069, 0.6869, 0.5231], ["O", "4e", 0.3602, 0.0689, 0.6223], ["O", "4e", 0.4015, 0.0437, 0.0984], ["O", "4e", 0.4261, 0.2421, 0.0344]], "relaxed_in": "r²SCAN+U (U = 1 eV on Cr)", "starting_structure": "a calculated one from the Materials Project"}, "values": {"band_gap_eV": 4.7, "gap_type": "indirect, but nearly direct", "valence_top_at": "zone-boundary point k = (0.5, 0, 0)", "conduction_bottom_at": "Γ", "least_direct_gap_eV": 4.71, "least_direct_gap_at": "zone-boundary point k = (0.5, 0, 0)", "sizes_of_the_largest_moments_within_atomic_spheres_μB": {"Cr": 2.45}}, "ground_state": {"method": "r²SCAN+U", "program": "dft", "energy_above_hull_meV_per_atom": 0, "band_gap_eV": 3.26, "magnetic_order": "antiferromagnetic", "kind_of_order_is_decided_in_this_method": false}, "notes_on_the_results": {"notes": ["The remaining notes are on the crystal's structure and ground state.", "The magnetic order is undecided, since the lowest states are too close to rank with confidence.", "The gap depends on the order: in r²SCAN+U and on the same k-points, another state, with a net moment of 3.0 μB per formula unit, has a gap that is 0.15 eV narrower."]}, "run_times": {"this_property": ["HSE06 single point with band energies (52 atoms, 8 k-points, bands at 4 k-points, spin-polarised): 2.8 min on 32 vCPUs (Intel Xeon)."]}}